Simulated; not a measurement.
{"formula": "MnGa2O4", "space_group": "Imma", "property": "band gap", "method": {"name": "HSE06, without phonons or spin–orbit coupling", "program": "dft", "known_error": "In our tests on eight chalcogenides of divalent manganese, HSE06 missed the measured gap by 0.3 eV on average, and was about 1 eV too narrow in the one oxide."}, "notes": ["Whether the gap is direct is judged in the zone of the magnetic cell, which is twice as large as the crystal's primitive cell and folds its bands.", "HSE06 can hold up moments and open a false gap in a compound that is really a metal, as many with one d electron or a mixed valence are.", "The remaining notes are on the crystal's structure and ground state.", "r²SCAN+U can choose the wrong magnetic order, or give one to a crystal that really has none."], "values": {"band_gap_eV": 1.38, "gap_type": "direct", "least_direct_gap_eV": 1.38, "sizes_of_the_largest_moments_within_atomic_spheres_μB": {"Mn": 4.18}}, "measured": ["Measured on MnGa2O4 (cubic, Fd-3m): ordered moment 3.6 μB (for Mn, 4.2 K).", "Measured on MnGa2O4 (spinel, Fd-3m): ordered moment 3.6 μB (for Mn, Mn2+ on tetrahedral A sites, neutron diffraction)."], "structure": {"cell": {"a": 5.843, "b": 6.056, "c": 8.453}, "sites": [["Mn", "4c", 0.25, 0.25, 0.25], ["Ga", "4a", 0, 0, 0], ["Ga", "4e", 0, 0.25, 0.638], ["O", "8h", 0, 0.0026, 0.7681], ["O", "8i", 0.2357, 0.25, 0.995]], "relaxed_in": "r²SCAN+U (U = 1.7 eV on Mn)", "starting_structure": "a guess, made by putting other elements into another crystal's structure, and relaxing or resizing it with learned potentials"}, "ground_state": {"method": "r²SCAN+U", "program": "dft", "energy_above_hull_meV_per_atom": 66, "band_gap_eV": 0.4, "magnetic_order": "antiferromagnetic"}, "notes_on_the_results": {"notes": ["The remaining notes are on the crystal's structure and ground state.", "The crystal lies 66 meV per atom above another structure of this formula, one built by analogy with a form of CoGa₂O₄, in space group Fd-3m."]}, "run_times": {"this_property": ["HSE06 single point with band energies (28 atoms, 24 k-points, bands at 4 k-points, spin-polarised): 59 s on 16 vCPUs (Intel Xeon)."]}}